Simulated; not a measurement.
{"formula": "Ca5Pd4", "space_group": "C2/m", "property": "electric field gradients and quadrupole couplings", "method": {"name": "r²SCAN", "program": "our DFT code", "known_error": "In our tests on 74 crystals, 83 quadrupole couplings of various elements lay typically 10% from the measured ones, and within 25% four times in five, though small ones can be far off."}, "notes": ["The gradients are for atoms at rest. Vzz is the tensor's principal value of largest size. A coupling is the size of eQVzz/h, for the isotope's tabulated quadrupole moment Q (Stone, IAEA, INDC(NDS)-0833, 2021). A site's number counts its element's sites in the structure's order."], "caution": "Some of these results are doubtful; see the notes after them.", "values": {"sites": {"Ca1": {"Vzz_1e21_V_per_m2": 4.79, "asymmetry": 0.57, "Vzz_axis": "at 89° to its shortest bond (to Pd)", "isotope": "43Ca", "quadrupole_coupling_size_MHz": 4.73, "highest_NQR_line_MHz": 0.98}, "Ca2": {"Vzz_1e21_V_per_m2": 1.02, "asymmetry": 0.73, "Vzz_axis": "at 56° to its shortest bond (to Pd)", "isotope": "43Ca", "quadrupole_coupling_size_MHz": 1.01, "highest_NQR_line_MHz": 0.204}, "Ca3": {"Vzz_1e21_V_per_m2": -0.9, "asymmetry": 0.9, "Vzz_axis": "along b", "isotope": "43Ca", "quadrupole_coupling_size_MHz": 0.885, "highest_NQR_line_MHz": 0.173}, "Pd1": {"Vzz_1e21_V_per_m2": 8.69, "asymmetry": 0.27, "isotope": "105Pd", "quadrupole_coupling_size_MHz": 139, "highest_NQR_line_MHz": 41.0}, "Pd2": {"Vzz_1e21_V_per_m2": 6.98, "asymmetry": 0.61, "isotope": "105Pd", "quadrupole_coupling_size_MHz": 111, "highest_NQR_line_MHz": 31.4}}}, "structure": {"cell": {"a": 10.958, "b": 4.218, "c": 10.329, "beta": 111.89}, "sites": [["Ca", "2a", 0, 0, 0], ["Ca", "4i", 0.1055, 0, 0.3961], ["Ca", "4i", 0.2406, 0, 0.8213], ["Pd", "4i", 0.3861, 0, 0.3862], ["Pd", "4i", 0.4508, 0, 0.1584]], "relaxed_in": "r²SCAN", "starting_structure": "a calculated one from the Alexandria database"}, "ground_state": {"method": "r²SCAN", "program": "our DFT code", "energy_above_hull_meV_per_atom": 23, "magnetic_order": "none"}, "notes_on_the_results": {"notes": ["The gradient at Pd1 and Pd2 is what is left of large parts that cancel. In our repeats of gradients over 0.3 × 10²¹ V/m² that passed our other checks, our DFT code's and VASP's sizes differed by over a quarter at 3 of 36 sites of Pd and 12 of 55 of Pt.", "At Pd1 and Pd2, a coarser mesh of k-points may change the gradient by up to a quarter, or by 0.04 × 10²¹ V/m² where it is small.", "Where the asymmetry is near 1, Vzz's sign and axis say little.", "The remaining notes are on the crystal's structure and ground state.", "Another structure of this formula, one built by analogy with a form of Sr₅Pb₄, in space group Pnma, lies 22 meV per atom below the crystal."]}, "run_times": {"this_property": ["Our DFT code, r²SCAN single point with electric field gradients, 2 runs (9 atoms): 16 s (960 k-points) and 30 s (1,920 k-points) on 16 vCPUs (AMD EPYC)."]}}